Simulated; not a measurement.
{"fragment": "Al(CH3CH(CH3)O)Cl", "formula": "AlC3H7OCl", "face": "Al₃Ti(110)", "about": "Part of a network of reactions for the thermal atomic layer deposition of Al3Ti on itself. The slab was cut from the crystal at rev-vdW-DF2's lattice (a = 3.833, c = 8.610 Å), and is 8.1 Å thick, with its lowest 57% of atoms held and Al outermost. In rev-vdW-DF2 it had the lowest surface energy of 23 endings of 9 low-index faces that aren't polar, each in its smallest cell, at chemical potentials midway between those of the film's equilibria with its two neighbouring solids. In rev-vdW-DF2's tests of this slab with Cl, CO and an adatom, a finer k-mesh than the energies' moved an energy of adsorption by up to 0.03 eV (1.9%), a wider cell (where the site was the same) by 0.007 eV (0.5%), and more held layers by 0.07 eV (4.5%), where the percentages are of those energies' mean size.", "method": "Plane-wave PAW DFT. rev-vdW-DF2 made the structures and vibrations, from starts that learned potentials proposed, and r²SCAN+rVV10, optB88-vdW and RPBE are single points on those structures. optB88-vdW is close kin to rev-vdW-DF2, so their agreement shows little, and RPBE has no dispersion, so it binds large fragments too weakly. A star marks what is adsorbed. Each fragment is alone in its cell on a clean face, where a film that grows is crowded and rough. Energies are electronic, with no zero-point energy unless they say so. The slab is Al66Ti18, with its lowest 48 atoms held, in a cell of 1.40 nm² by 25 Å, with a dipole correction. Its k-mesh is 2×2 shifted for structures and 3×3 shifted for energies, which are extrapolated from a Gaussian smearing of 0.2 eV. Each energy had a search for lower electronic states. rev-vdW-DF2's also tested for a magnet, and the other methods have spin only where it found one. Free molecules and solids were relaxed in rev-vdW-DF2 too, in cells and meshes of their own, and each method has one cutoff for them and the slab. Atoms count as bonded within 1.22 times the sum of their covalent radii plus 0.1 Å, and hollows of different stacking aren't told apart. Wavenumbers are with the slab held still, so by the reduced mass the stretch of a bond to one of its atoms is too low, by up to about half where that atom is much the lighter.", "search": "The learned potential PET-MAD relaxed 112 starts, which were made by docking it at random sites. It then tried 96 changes to the lowest. Another learned potential relaxed 144 more starts. DFT relaxed 5 of the proposed structures.", "known_errors": ["Against 9 binding energies of H, O and small molecules on Ru, Rh and Ir, derived from measurements, the mean absolute error was 0.33 eV (29% of the mean size) in rev-vdW-DF2, 0.49 (43%) in r²SCAN+rVV10, 0.33 (29%) in optB88-vdW and 0.29 (25%) in RPBE. In rev-vdW-DF2, all of them were too strong. RPBE's error is mostly that of NH₃ and two alkanes, which it binds too weakly or not at all. In rev-vdW-DF2, 7 differences between them of over 0.2 eV (0.61 on average) were 25% off, and 100% had the right sign. So rev-vdW-DF2 missed our pass mark (0.2 eV and 25%, with differences under 50% off and 85% right in sign). Trends between faces are barely tested. No measured case had a halogen, a precursor or a large ligand, or was on Mo or a compound.", "In all 26 whole reactions that were checked against tabulated enthalpies (of metal halides, carbonyls and RuO₄), all four methods put the way from the gaseous precursor to the film too far uphill, by a mean 1.6 to 1.9 eV a molecule (47% to 57% of the mean size). Their spread doesn't show this error, and how it's shared among the steps is unknown.", "A random 75 early fragments were searched again, about three times as hard and from another seed. In rev-vdW-DF2 that found a state over 0.1 eV lower (3% of a mean formation energy) in 6 of them, by at most 0.8 eV. The larger ones among them had had about 50 to 65 starts on PET-MAD, where later ones have 112."], "first_starts_that_became_something_else_on_PET-MAD": {"Al(CH3CH(CH3)O)* + Cl*": 7}, "formation_energy_eV": {"reaction": "Al(solid) + 3 CH4(g) + H2O(g) + HCl(g) → Al(CH3CH(CH3)O)Cl* + 4 H2(g)", "rev-vdW-DF2": -1.65, "r²SCAN+rVV10": -1.56, "optB88-vdW": -1.92, "RPBE": -0.18, "range": "1.74 eV, 131% of their mean size (0.36 eV without RPBE)", "signs": "agree"}, "in_rev-vdW-DF2": {"bonded": "Al to 4 Al and 1 Ti; O to 1 Al", "bonds_to_the_slab_Å": {"Al1–Ti(s)": [2.63], "Al1–Al(s)": [2.78, 2.87, 2.96, 3.07], "O12–Al(s)": [1.9]}, "own_bonds_Å": {"C2–C6": 1.52, "C6–C8": 1.52, "Al1–O12": 1.85, "C6–O12": 1.47, "Al1–Cl13": 2.16}, "bader_charge_e": -0.66, "bader_charges_e": {"Al1": 1.11, "C2": 0.03, "C6": 0.44, "C8": 0.01, "O12": -1.46, "Cl13": -0.83}, "work_function_eV": {"clean": 4.3, "with_it": 4.15}, "d_band_centre_of_the_bonded_atoms_when_clean_eV": 1.23, "largest_move_of_a_slab_atom_Å": 0.16, "structure_Å": "Al1 0.00 0.00 1.36; C2 -0.97 2.34 4.10; H3 -1.55 2.67 4.98; H4 -0.22 1.61 4.44; H5 -0.45 3.21 3.69; C6 -1.90 1.73 3.07; H7 -2.62 2.49 2.72; C8 -2.65 0.50 3.55; H9 -1.95 -0.28 3.89; H10 -3.28 0.09 2.75; H11 -3.30 0.76 4.39; O12 -1.11 1.39 1.87; Cl13 0.92 -0.82 3.13; Ti(s) 0.08 -0.14 -1.27; Al(s) -1.31 -2.28 -0.01; Al(s) 1.46 2.01 -0.07; Al(s) 1.46 -2.31 -0.04; Al(s) -1.38 2.07 0.12"}, "run_times": ["a search for a fragment's poses with the learned potential PET-MAD (97 atoms): 700 s on 16 vCPUs (Intel Xeon).", "relaxations with a learned potential, and not DFT (97 atoms): 42 s on one shared H100.", "rev-vdW-DF2 relaxation of a slab, 6 runs (84 to 97 atoms): 22 to 342 s each on 16 vCPUs (AMD EPYC, Intel Xeon).", "rev-vdW-DF2 single point on a slab, with a search for lower electronic states, 3 runs (84 to 97 atoms): 16 to 228 s each on 16 vCPUs (AMD EPYC).", "r²SCAN+rVV10 single point on a slab, with a search for lower electronic states, 2 runs (84 to 97 atoms): 87 to 115 s each on 16 vCPUs (AMD EPYC).", "optB88-vdW single point on a slab, with a search for lower electronic states, 2 runs (84 to 97 atoms): 23 to 41 s each on 16 vCPUs (AMD EPYC).", "RPBE single point on a slab, with a search for lower electronic states, 2 runs (84 to 97 atoms): 21 to 31 s each on 16 vCPUs (AMD EPYC).", "rev-vdW-DF2 force constants of an adsorbate by finite differences in the DFT code, 3 runs (97 atoms): 417 to 1,043 s each on 16 vCPUs (AMD EPYC, Intel Xeon)."]}